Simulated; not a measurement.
{"formula": "Y2Pt5Cu2Ga", "space_group": "P4/mbm", "property": "orbital make-up of the electronic states", "method": {"name": "r²SCAN, with Löwdin's projections of the states", "program": "our DFT code", "known_error": "In our tests on 61 crystals, our DFT code and VASP agreed within 0.05 eV on a centre and 1 point on a share nine times in ten, but another choice of orbitals often changes a share by 10 to 60% of itself, and typically moves a centre by 0.1 eV, or by 0.3 for an early metal's d and 0.7 for a metal's p."}, "notes": ["Our DFT code projects the states on free atoms' orbitals, made orthogonal by Löwdin's method, and our own script averages over energy, so counts and shares are approximate.", "A shell's centre is the mean energy of the middle 80% of its filled states, over all its element's atoms, and its marks are the means around their 10% and 90% points. Its count includes its share of the bonds, so a formally empty shell has one too.", "Energies are from the Fermi level, and states are counted down to −12 eV, or −17 for Y 4d, Ga 4s and Ga 4p. A shell may have gaps between its marks, so its centre is a mean and needn't be a level. Weight in a distant band can pull a mark far out, and the centre too.", "Densities of states are of both spins, and are converged to about 5%, except beside narrow peaks and in dips. Those at the Fermi level are averaged over about 0.1 eV, so beside a steep edge they take in its tail.", "The rest of the states lies in shells that aren't named, such as most elements' outer s, or in no orbital, as between the atoms. Most metals' empty p shells aren't projected on, so their neighbours' counts and shares take in part of that weight.", "The d shell of Y is wide enough to take in part of the neighbours' states, so its weight in the filled states and at the Fermi level can be too high.", "These states are calculated without spin–orbit coupling, which would split Pt 5d."], "structure": {"cell": {"a": 9.335, "c": 3.802}, "sites": [["Y", "4g", 0.1747, 0.6747, 0], ["Pt", "2c", 0, 0.5, 0.5], ["Pt", "8j", 0.0669, 0.2036, 0.5], ["Cu", "4g", 0.3765, 0.8765, 0], ["Ga", "2a", 0, 0, 0]], "relaxed_in": "r²SCAN", "starting_structure": "a calculated one from the Alexandria database"}, "values": {"filled_shells": {"Y 4d": {"electrons_per_atom": 2.0, "centre_eV": -3.65, "lower_mark_eV": -6.3, "upper_mark_eV": -0.7}, "Pt 5d": {"electrons_per_atom": 9.0, "centre_eV": -3.58, "lower_mark_eV": -5.5, "upper_mark_eV": -1.6}, "Cu 3d": {"electrons_per_atom": 9.7, "centre_eV": -3.41, "lower_mark_eV": -5.1, "upper_mark_eV": -1.9}, "Ga 4s": {"electrons_per_atom": 1.2, "centre_eV": -7.01, "lower_mark_eV": -9.1, "upper_mark_eV": -2.2}, "Ga 4p": {"electrons_per_atom": 2.4, "centre_eV": -3.64, "lower_mark_eV": -6.8, "upper_mark_eV": -0.6}}, "states_at_the_fermi_level_per_eV_per_atom": 0.25, "mean_states_per_eV_per_atom_in_ranges_from_the_fermi_level": {"−1.5 to 0 eV": 0.48, "−0.3 to 0 eV": 0.22, "0 to 0.3 eV": 0.27, "0 to 1.5 eV": 0.43}, "shares_at_the_fermi_level_percent": {"Pt 5d": 31, "Y 4d": 22, "Ga 4p": 11, "Cu 3d": 7, "Ga 4s": 2, "the rest": 27}, "states_at_the_fermi_level_per_eV_per_atom_of_its_element": {"Y 4d": 0.28, "Pt 5d": 0.15, "Cu 3d": 0.084, "Ga 4s": 0.048, "Ga 4p": 0.28}}, "ground_state": {"method": "r²SCAN", "program": "our DFT code", "energy_above_hull_meV_per_atom": 32, "magnetic_order": "none"}, "notes_on_the_results": {"notes": ["Within 1.5 eV of the Fermi level the density of states, per eV and atom and averaged over about 0.1 eV, is highest (0.82) at −1.30 eV. Within 1.5 eV of the Fermi level it is lowest (0.22) at −0.15 eV."]}, "run_times": {"this_property": ["Our DFT code, r²SCAN single point with density of states (20 atoms, 144 k-points, 833-point k-mesh for the density of states): 53 s on 16 vCPUs (Intel Xeon)."]}}